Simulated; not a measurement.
{"formula": "Cs2GaNpBr6", "space_group": "C2/m", "property": "Mössbauer parameters", "of": {"nucleus": "237Np"}, "method": {"name": "r²SCAN", "program": "dft", "known_error": "In our tests its isomer shifts missed 6 measured ones by 6 mm/s on average, of a range of 92."}, "notes": ["The parameters are for atoms at rest. They are calculated with harder PAW data than usual. Velocities are for the γ ray of 59.54 keV. They are calculated without the U, on the structure and in the magnetic order that r²SCAN+U gave. The coupling is eQVzz, for the ground level's tabulated quadrupole moment Q of +3886 mb (Stone, IAEA, INDC(NDS)-0833, 2021).", "The isomer shift is against NpAl₂, from the density at the nucleus by a straight line that is fitted to the measured shifts of 6 sites. So few sites, of which only one is in a metal, make the known error itself unsure. The one of Np(VI) was missed by 16 mm/s when it was left out of the fit. We haven't compared this nucleus's calculated couplings with measured ones.", "Spin–orbit coupling is left out, which can move the gradients at and beside Np. In our tests it moved some heavy elements' by next to nothing, and Bi's in Bi₂Se₃ by over half.", "The gradients are those of the magnetic state, whose order, uneven filling of the orbitals or slight distortion can give a site a gradient or an asymmetry that the structure's symmetry forbids.", "The remaining notes are on the crystal's structure and ground state.", "The ground state's moments on neptunium are the spins alone, without the orbital moments that spin–orbit coupling brings. The real moments on neptunium, and their order, may be quite different, or they may vanish.", "r²SCAN+U can choose the wrong magnetic order, or give one to a crystal that really has none."], "caution": "The crystal's structure or ground state is in some doubt; see the notes after the results.", "structure": {"cell": {"a": 14.379, "b": 8.144, "c": 8.478, "beta": 125.95}, "sites": [["Cs", "4i", 0.2542, 0, 0.7608], ["Ga", "2a", 0, 0, 0], ["Np", "2d", 0, 0.5, 0.5], ["Br", "4i", 0.2568, 0, 0.3312], ["Br", "8j", 0.0427, 0.2537, 0.7823]], "relaxed_in": "r²SCAN+U (U = 1 eV on Np)", "starting_structure": "a calculated one from the Alexandria database"}, "values": {"sites": {"Np": {"isomer_shift_mm_per_s": 28, "quadrupole_coupling_mm_per_s": null}}}, "ground_state": {"method": "r²SCAN+U", "program": "dft", "energy_above_hull_meV_per_atom": 56, "magnetic_order": "ferromagnetic", "kind_of_order_is_decided_in_this_method": false}, "notes_on_the_results": {"notes": ["At Np the calculation gives a quadrupole coupling eQVzz of −15.65 mm/s, from Vzz = −8.00 at 51° to its shortest bond (to Br) and η = 0.44, with Vzz in 10²¹ V/m².", "No quadrupole coupling is given as a value, since the f shell may be partly filled, and this calculation can't be relied on for which of its orbitals are filled.", "No hyperfine field is given, since at Np it usually comes mostly from the 5f electrons' orbital moment, which needs spin–orbit coupling.", "The remaining notes are on the crystal's structure and ground state.", "The crystal's relaxation moved far from the starting structure.", "The crystal's relaxation began in space group Immm with 10 atoms in the primitive cell, and didn't keep that symmetry.", "The magnetic order is undecided, since the lowest states are too close to rank with confidence. The spins lie 8.1 Å or more apart and hardly couple, so they would be paramagnetic at all but the lowest temperatures.", "The gap depends on the order: in r²SCAN+U and on the same k-points, another state, with opposed spins and no net moment, has a gap that is 0.12 eV wider.", "The electrons with a U may settle in several states, and this is the lowest that a search found in this cell. An order of f orbitals can distort a crystal far more here than it really does."]}, "run_times": {"this_property": ["r²SCAN single point (10 atoms, 3×3×3 k-mesh, spin-polarised): 38 s on 4 vCPUs (Intel Xeon).", "r²SCAN single point (10 atoms, 120 k-points, spin-polarised): 26 s on 16 vCPUs (Intel Xeon).", "r²SCAN single point with electric field gradients (10 atoms, 120 k-points, spin-polarised, 800 eV cutoff): 2.6 min on 16 vCPUs (Intel Xeon).", "Together these used 51 vCPU-minutes."]}}